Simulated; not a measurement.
{"formula": "La3Au4Ge4", "space_group": "C2/m", "property": "electric field gradients and quadrupole couplings", "method": {"name": "r²SCAN", "program": "dft", "known_error": "These runs use's own PAW data, which differ from the ground state's."}, "notes": ["The gradients are for atoms at rest. Vzz is the tensor's principal value of largest size. A coupling is the size of eQVzz/h, for the isotope's tabulated quadrupole moment Q (Stone, IAEA, INDC(NDS)-0833, 2021). A site's number counts its element's sites in the structure's order.", "Spin–orbit coupling is left out, which can move the gradients at and beside Au. In our tests it moved some heavy elements' by next to nothing, and Bi's in Bi₂Se₃ by over half.", "At La1, La2, Ge1 and Ge2, a coarser mesh of k-points may change the gradient by up to a quarter, or by 0.04 × 10²¹ V/m² where it is small."], "values": {"sites": {"La1": {"Vzz_1e21_V_per_m2": -2.67, "asymmetry": 0.62, "isotope": "139La", "quadrupole_coupling_size_MHz": 13.3, "highest_NQR_line_MHz": 2.74}, "La2": {"Vzz_1e21_V_per_m2": -0.96, "asymmetry": 0.51, "isotope": "139La", "quadrupole_coupling_size_MHz": 4.79, "highest_NQR_line_MHz": 0.998}, "Au1": {"Vzz_1e21_V_per_m2": 29.7, "asymmetry": 0.05, "Vzz_axis": "along c", "isotope": "197Au", "quadrupole_coupling_size_MHz": 393, "highest_NQR_line_MHz": 196}, "Au2": {"Vzz_1e21_V_per_m2": -11.4, "asymmetry": 0.11, "Vzz_axis": "at 55° to its shortest bond (to Ge)", "isotope": "197Au", "quadrupole_coupling_size_MHz": 151, "highest_NQR_line_MHz": 75.7}, "Ge1": {"Vzz_1e21_V_per_m2": -2.47, "asymmetry": 0.1, "isotope": "73Ge", "quadrupole_coupling_size_MHz": 11.7, "highest_NQR_line_MHz": 1.95}, "Ge2": {"Vzz_1e21_V_per_m2": 6.76, "asymmetry": 0.35, "isotope": "73Ge", "quadrupole_coupling_size_MHz": 32.0, "highest_NQR_line_MHz": 5.29}}}, "structure": {"cell": {"a": 26.134, "b": 4.43, "c": 4.367, "beta": 99.57}, "sites": [["La", "2a", 0, 0, 0], ["La", "4i", 0.3499, 0, 0.8514], ["Au", "4i", 0.0947, 0, 0.6009], ["Au", "4i", 0.2509, 0, 0.2484], ["Ge", "4i", 0.1924, 0, 0.6901], ["Ge", "4i", 0.4515, 0, 0.4728]], "relaxed_in": "r²SCAN", "starting_structure": "a calculated one from the Alexandria database"}, "ground_state": {"method": "r²SCAN", "program": "dft", "energy_above_hull_meV_per_atom": 0, "magnetic_order": "none"}, "notes_on_the_results": {"notes": ["By Löwdin's projections in the DFT code, Au1's d orbitals hold 9.54 electrons, and dxy + dx²−y² − (dxz + dyz)/2 − dz² is −0.07, with z along the axis of Vzz; Au2's d orbitals hold 9.60 electrons, and dxy + dx²−y² − (dxz + dyz)/2 − dz² is +0.05, with z along the axis of Vzz. These counts move charge from anions to cations, so they compare only between sites with like neighbours, and to about 0.03 electron. A positive imbalance makes Vzz more positive, but uneven p orbitals, which aren't counted, often outweigh it.", "The gradient at Au1 and Au2 is less sure than the known error says. Those of linear gold(I) were 11 to 38% too small, and those of square-planar gold(III) up to 1.9 mm/s off, most of all where the measured one is near zero."]}, "run_times": {"this_property": ["r²SCAN single point with electric field gradients (11 atoms, 768 k-points): 2.1 min on 4 vCPUs (Intel Xeon).", "r²SCAN single point with electric field gradients on a coarser k-mesh as a check (11 atoms, 400 k-points): 1.8 min on 4 vCPUs (Intel Xeon).", "r²SCAN single point (11 atoms, 400 k-points): 20 s on 16 vCPUs (AMD EPYC).", "Together these used 21 vCPU-minutes."]}}